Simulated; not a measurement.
{"formula": "Ba2(C3O3N3)(OCN)", "space_group": "P-1", "property": "band gap under pressure", "method": {"name": "r²SCAN, from cells of slightly less and more volume with the shape and atoms relaxed, at 0 K", "program": "dft", "known_error": "In our tests of r²SCAN on nine mostly stiff crystals without moments, the gap's dE/d ln V was on average 1.0 eV from the measured one and its dE/dP 7 meV per GPa, though a soft crystal's error per GPa can be many times that."}, "notes": ["The remaining notes are on the crystal's structure and ground state.", "A real form can lie above another if it is made at high pressure or temperature. DFT can also misrank two forms, as r²SCAN puts rutile above anatase, and hcp Co above bcc.", "The gap in r²SCAN is typically 20 to 30% too narrow, by our tests."], "caution": "Some of these results are doubtful; see the notes after them.", "structure": {"cell": {"a": 6.937, "b": 7.123, "c": 9.141, "alpha": 83.25, "beta": 76.47, "gamma": 61.22}, "sites": [["Ba", "2i", 0.1203, 0.1906, 0.1268], ["Ba", "2i", 0.2399, 0.2156, 0.6227], ["C", "2i", 0.2063, 0.756, 0.5086], ["C", "2i", 0.2271, 0.6935, 0.1537], ["C", "2i", 0.4019, 0.4278, 0.8505], ["C", "2i", 0.4416, 0.3498, 0.2349], ["O", "2i", 0.0345, 0.8471, 0.1361], ["O", "2i", 0.1012, 0.6571, 0.5556], ["O", "2i", 0.2299, 0.3941, 0.8734], ["O", "2i", 0.4526, 0.17, 0.285], ["N", "2i", 0.2366, 0.5074, 0.2138], ["N", "2i", 0.3023, 0.8568, 0.4616], ["N", "2i", 0.3743, 0.6213, 0.7944], ["N", "2i", 0.4055, 0.7314, 0.1167]], "relaxed_in": "r²SCAN", "starting_structure": "a measured one from the Crystallography Open Database"}, "values": {"gap_slope_with_pressure_meV_per_GPa": -16.9, "gap_slope_with_log_volume_eV": 0.72, "least_direct_gap_slope_with_log_volume_eV": 0.69, "hydrostatic_bulk_modulus_GPa": 42.8}, "ground_state": {"method": "r²SCAN", "program": "dft", "energy_above_hull_meV_per_atom": 28, "band_gap_eV": 4.85, "magnetic_order": "none"}, "notes_on_the_results": {"notes": ["With 2% less and more volume (steps of 0.02 in ln V), and the shape and atoms relaxed, the pressure changes by +0.93 and −0.78 GPa, which is a bulk modulus of 42.8 GPa. Each 1% of volume changes a by 0.16%, b by 0.13% and c by 0.60%, and the angles too.", "The r²SCAN gap changes by −15 meV when squeezed and by +14 meV when stretched, so dE/d ln V is 0.72 eV and dE/dP is −16.9 meV per GPa.", "The least direct gap changes by −15 meV when squeezed and by +13 meV when stretched, so its dE/d ln V is 0.69 eV and its dE/dP is −16.0 meV per GPa.", "A slope of under 1 eV in the volume is within the method's error, so even its sign is unsure.", "The remaining notes are on the crystal's structure and ground state.", "The crystal lies 28 meV per atom above another structure of this formula, one from the Materials Project in space group R-3c."]}, "run_times": {"this_property": ["r²SCAN relaxation in a fixed cell, 11 runs (28 atoms, 120 k-points): from 36 s (3 steps) to 89 s (6 steps) on 16 vCPUs (AMD EPYC), summing to 11 min.", "r²SCAN single point with band energies, 3 runs (28 atoms): from 17 s (40 k-points, bands at 79 k-points) to 20 s (32 k-points, bands at 78 k-points) on 16 vCPUs (AMD EPYC), summing to 56 s.", "Together these used 3.1 vCPU-hours."]}}